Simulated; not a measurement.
{"formula": "Sr2IrC", "space_group": "Immm", "property": "plasma frequency and Fermi velocity", "method": {"name": "r²SCAN+rVV10", "program": "The DFT code and BoltzTraP2 26.3.1", "known_error": "In our tests on 28 metals, its plasma frequencies missed the measured ones by 13% in the median and were mostly too high, most of all in the magnets Fe and FeSn, at 1.7 and 2.6 times the measured."}, "notes": ["BoltzTraP2 interpolated the bands from 278 irreducible k-points. The sums over the Fermi surface are at 300 K, without spin–orbit coupling. The plasma frequency is Drude's, unscreened. All electrons are taken to have one mean free path λ, which isn't calculated. Correlations that make electrons heavier are left out."], "values": {"plasma_frequency_eV": 4.28, "rms_fermi_velocity_1e5_m_per_s": 6.31, "resistivity_times_mean_free_path_1e-16_ohm_m2": 17.8, "lowest_plasma_frequency_eV": 2.12, "highest_plasma_frequency_eV": 6.7, "resistivity_times_mean_free_path_along_best_axis_1e-16_ohm_m2": 7.62, "resistivity_times_mean_free_path_along_worst_axis_1e-16_ohm_m2": 66.6}, "structure": {"cell": {"a": 3.849, "b": 4.021, "c": 15.122}, "sites": [["Sr", "4i", 0, 0, 0.382], ["Ir", "2a", 0, 0, 0], ["C", "2b", 0, 0.5, 0.5]], "relaxed_in": "r²SCAN+rVV10", "starting_structure": "a calculated one from the Open Quantum Materials Database"}, "ground_state": {"method": "r²SCAN+rVV10", "program": "dft", "energy_above_hull_meV_per_atom": 16, "magnetic_order": "none"}, "notes_on_the_results": {"notes": ["The plasma frequency is 6.70 eV along a, 2.36 along b and 2.12 along c, with a root mean square of 4.28. On their own k-mesh, these sums have 0.52 states per eV and atom at the Fermi level.", "The resistivity times λ is 7.62 × 10⁻¹⁶ Ω m² along a, 43.9 along b and 66.6 along c, with a harmonic mean of 17.8."]}, "run_times": {"this_property": ["r²SCAN+rVV10 single point with band energies (4 atoms, 384 k-points, bands at 110 k-points): 11 s on 4 vCPUs (Intel Xeon).", "r²SCAN+rVV10 single point with band energies, 2 runs (4 atoms, 384 k-points): 9 s (bands at 278 k-points) and 17 s (bands at 320 k-points) on 16 vCPUs (Intel Xeon).", "BoltzTraP2, band interpolation and Boltzmann transport, 2 runs (4 atoms, 4 bands): 4 s (110 irreducible k-points) and 5 s (278 irreducible k-points) on 4 vCPUs (AMD EPYC).", "Together these used 8.3 vCPU-minutes."]}}